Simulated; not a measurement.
{"formula": "IrP3", "space_group": "Im-3", "property": "point defect", "of": {"defect": "Ge on P's site"}, "method": {"name": "HSE06 supercell at one k-point, with the atoms held where r²SCAN left them after a search in PBEsol, and corrected for its size", "program": "VASP 6.6.1, with our DFT code for the band gap and the permittivities, and pydefect 0.10.1 for the correction", "known_error": "Only two deep acceptors' levels were checked, which were 0.06 and 0.13 eV deeper than measured."}, "notes": ["Charges from +1 to −1 were calculated, in a supercell of 64 atoms whose images lie 11.4 Å apart. There, at one mean-value k-point, away from Γ, VASP relaxed six defect structures with PBEsol, and then, with r²SCAN, the best at each charge that the defect held. A relaxation stops, often at its first step in the second functional, once it is predicted to gain under 4 meV more in the first or 8 meV in the second, and that gain is counted. One that runs out of steps may have up to 50 meV left. The size correction (after Kumagai and Oba) uses a static permittivity of 15.9.", "This method can miss carriers that trap themselves on low-spin Co in its oxides, so it may miss one on Ir here, and a shallow level may in truth be deep.", "Only the nearest neighbours are listed, so longer bonds may be left out.", "A shallow level's depth isn't the hybrid's own, since the model takes its mass and permittivity from the study in r²SCAN."], "caution": "Some of these results are doubtful; see the notes after them.", "values": {"host_band_gap_eV": 0.72, "stable_charges": [0, -1], "transition_levels": [{"charges": "0/-1", "above_valence_band_eV": 0.0, "below_conduction_band_eV": 0.72, "kind": "shallow acceptor"}]}, "structure": {"cell": {"a": 8.043}, "sites": [["Ir", "8c", 0.25, 0.25, 0.25], ["P", "24g", 0, 0.1392, 0.3542]], "relaxed_in": "r²SCAN", "starting_structure": "a calculated one from the Materials Project"}, "ground_state": {"method": "r²SCAN", "program": "our DFT code", "energy_above_hull_meV_per_atom": 0, "magnetic_order": "none"}, "notes_on_the_results": {"notes": ["VASP then ran HSE06 on two of the defect's structures and on the perfect cell, with the atoms held. Those are the states that were stable in r²SCAN or might become so, and the hybrid hasn't tested any other charge. The valence-band top is the perfect cell's highest level, moved by r²SCAN's step from its k-point to the true top, and the gap of 0.7 eV is HSE06's by our DFT code. These values leave out spin–orbit coupling, which widens the ground state's gap by 0.06 eV.", "As the Fermi level rises through the gap, the defect's charge goes from 0 to −1. (0/−1) is shallow: no deeper state of its hole was found, and a hydrogen-like model with a calculated band mass of 0.16 free-electron masses binds it by under 0.01 eV. No positive state was found to be stable in the gap.", "Counting from the valence-band top, the study from r²SCAN's energies, in the same gap, has (0/−1) shallow, under 0.01 eV from the valence-band top by a hydrogen-like model.", "At a charge of −1, it has 2 P at 2.31 to 2.41 Å and 2 Ir at 2.43 Å, where P had 2 P at 2.24 to 2.35 Å and 2 Ir at 2.35 Å.", "In HSE06 some of the charge is in a band at a charge of 0, so that state is left out.", "These further numbers aren't settled. A state at a charge of 0 isn't counted, since some of the charge is in a band. If it is counted, then by HSE06's own states, at 0 and −1, (0/−1) lies 0.68 eV inside the valence band. The energy of so spread a hole depends on the cell. At its one k-point, the perfect crystal's highest filled level lies 1.04 eV below the valence-band top, and the hole gains up to 0.13 eV by exchange with itself.", "The remaining notes are on the crystal's structure and ground state.", "In r²SCAN, a gap as narrow as this crystal's is often half the real one, or less."]}, "run_times": {"this_property": ["Our DFT code, r²SCAN single point (16 atoms, 32 k-points): 8 s on 4 vCPUs (AMD EPYC).", "Our DFT code, HSE06 single point with band energies (16 atoms, 4×4×4 k-mesh, bands at 2 k-points): 63 s on 16 vCPUs (AMD EPYC).", "Our DFT code, r²SCAN single point with band energies (16 atoms, 5×5×5 k-mesh, bands at 4 k-points): 10 s on 4 vCPUs (AMD EPYC).", "Our DFT code, r²SCAN DFPT Γ-point phonons, permittivity and Born charges with their ground state (16 atoms, 6×6×6 k-mesh, further k-points of its own for the field's response): 79 s on 16 vCPUs (AMD EPYC).", "pydefect, finite-size charge corrections, 6 runs: 2 to 3 s each on 4 vCPUs (AMD EPYC), summing to 14 s.", "Its runs, timed or not, include those on the perfect crystal, and the semilocal search for the defect's structures."]}}